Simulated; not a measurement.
{"formula": "RuP4", "space_group": "P-1", "property": "relaxed structure and ground state", "method": {"name": "PBE", "program": "dft", "in_general": "The crystal is relaxed with density functional theory in a plane-wave PAW code, using PBE, a GGA functional, with spin. DFT starts from a learned potential's guess (PET-MAD or PET-OMat) where that lies near the starting structure, and from the starting structure too where the guess goes far. A few collinear magnetic orders are tried wherever a moment survives, and the relaxation keeps the starting symmetry unless such an order lowers it. All this is at 0 K, for perfectly ordered crystals, without zero-point energy, spin–orbit coupling, a Hubbard U or long-range dispersion forces."}, "values": {"volume_Å3_per_atom": 15.78, "density_g_per_cm3": 4.73, "formation_energy_eV_per_atom": -0.477, "band_gap_eV": 1.06, "least_direct_gap_eV": 1.25, "magnetic_order": "none"}, "structure": {"cell": {"a": 4.745, "b": 7.201, "c": 7.579, "alpha": 111.19, "beta": 90.36, "gamma": 100.44}, "sites": [["Ru", "1a", 0, 0, 0], ["Ru", "2i", 0.0587, 0.6267, 0.3287], ["P", "2i", 0.1769, 0.1619, 0.7855], ["P", "2i", 0.2045, 0.7038, 0.8753], ["P", "2i", 0.2719, 0.4277, 0.4515], ["P", "2i", 0.3406, 0.9136, 0.5624], ["P", "2i", 0.3909, 0.1688, 0.2311], ["P", "2i", 0.4011, 0.632, 0.0997]], "relaxed_in": "PBE", "starting_structure": "a measured one from the Crystallography Open Database", "before_relaxation": {"space_group": "P-1", "cell": {"a": 4.713, "b": 7.145, "c": 7.519, "alpha": 111.08, "beta": 90.35, "gamma": 100.48}, "sites": [["Ru", "1a", 0, 0, 0], ["Ru", "2i", 0.0583, 0.6206, 0.3286], ["P", "2i", 0.178, 0.1622, 0.7852], ["P", "2i", 0.2048, 0.7039, 0.8751], ["P", "2i", 0.2729, 0.4271, 0.4511], ["P", "2i", 0.3405, 0.9144, 0.563], ["P", "2i", 0.3914, 0.1679, 0.2315], ["P", "2i", 0.4021, 0.6317, 0.099]]}}, "measured": ["Measured at an unlisted temperature: a = 4.713 Å, b = 7.145 Å, c = 7.519 Å, α = 111.08°, β = 90.35° and γ = 100.48° (Braun and Jeitschko, Zeitschrift für anorganische und allgemeine Chemie 445, 157, 1978; COD 1534314). The relaxed volume is 2.2% larger. In the measured cell, the relaxed fractional coordinates put every atom within 0.05 Å of its measured place."], "notes_on_the_results": {"notes": ["Relaxed RuP₄: space group P-1, 15 atoms in the primitive cell, 15.78 Å³ per atom, 4.73 g/cm³", "Neighbours: Ru1 and Ru2 have 6 P at 2.33 to 2.42 Å [RuP₆ octahedron, angles 78 to 100°]. P1, P2 and P3 have 2 P at 2.17 to 2.26 Å and 2 Ru at 2.33 to 2.42 Å. P4, P5 and P6 have 3 P at 2.17 to 2.32 Å and 1 Ru at 2.35 to 2.39 Å. The shortest Ru–Ru distance is 3.67 Å.", "Formation energy: −0.477 eV per atom, from hcp Ru (space group P6_3/mmc) and black P (space group Cmce; measured enthalpies usually start from red P or else from white P, which lies higher).", "Magnetism: no moments survive from a start with parallel spins.", "Band gap (PBE): 1.06 eV, indirect, from a point near k = (−0.25, 0.35, 0.24) to a point near k = (−0.18, 0.07, 0.36). At their nearest, the two edges' k-points lie 0.25 Å⁻¹ apart. The least direct gap is 1.25 eV, at a point near k = (−0.23, 0.3, 0.23). Here k is in the reciprocal axes of the conventional cell."]}, "run_times": {"this_calculation": ["PBE single point (15 atoms, 45 k-points, spin-polarised): 14 s on 4 vCPUs (AMD EPYC).", "PBE single point (15 atoms, 180 k-points): 7 s on 16 vCPUs (Intel Xeon).", "PBE relaxation (15 atoms, 45 k-points, 6 steps): 8 s on 16 vCPUs (Intel Xeon).", "PBE single point with band energies (15 atoms, 45 k-points, bands at 171 k-points): 8 s on 16 vCPUs (Intel Xeon).", "PBE single point with band energies, 2 runs (15 atoms, 45 k-points): 11 s (bands at 75 k-points) and 15 s (bands at 76 k-points) on 4 vCPUs (AMD EPYC).", "Together these used 8.8 vCPU-minutes."]}}